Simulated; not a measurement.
{"formula": "Th2Co", "space_group": "C2/m", "property": "optical response and colour of a metal", "method": {"name": "r²SCAN", "program": "dft", "known_error": "In our tests on 21 metals, its reflectance near 633 nm missed the measured one by 4 percentage points in the median, but by 19 to 28 in copper, TiN and AuAl₂, and in an earlier test by 38 in VN."}, "notes": ["The spectrum is that of independent particles, without local fields or spin–orbit coupling. The free electrons' damping isn't calculated, but taken as 0.1 eV. The transitions between bands are smeared by 0.1 eV, and their lifetimes, which would smooth peaks and dips, are left out.", "A reflectance is a flat surface's at normal incidence, and the colour is that of its mirror reflection in daylight. They and ε are means over polarisations. The film is free-standing and has that mean ε, and the sunlight is AM1.5G. The sphere is far smaller than the wavelength, and a value for a range is a mean over photon energy.", "The lowest plasmon is taken as the first energy at which ε₁ rises through zero with an ε₂ under 2, or under 5 if that zero is sharp. The strongest peak of energy loss can lie far higher. Over 8 eV ε₁ often grazes zero, so the plasmon can be many eV wide, and another zero could have counted. Its energy hasn't been tested against measurement.", "The remaining notes are on the crystal's structure and ground state.", "r²SCAN puts the magnetic metals Cr, Fe and Co too low in energy beside many of their compounds, so one that has been made can seem unstable, most of all where that element is among its competing phases."], "caution": "The crystal's structure or ground state is in some doubt; see the notes after the results.", "structure": {"cell": {"a": 11.745, "b": 3.663, "c": 8.647, "beta": 127.74}, "sites": [["Th", "4i", 0.0664, 0, 0.3553], ["Th", "4i", 0.3206, 0, 0.9061], ["Co", "4i", 0.355, 0, 0.3585]], "relaxed_in": "r²SCAN", "starting_structure": "a calculated one from the Alexandria database"}, "values": {"unscreened_plasma_energy_of_free_electrons_eV": 4.57, "least_unscreened_plasma_energy_over_polarisations_eV": 3.37, "polarisation_of_plasmon_and_onset": "in the direction in which the crystal conducts best", "lowest_plasmon_eV": 12.88, "interband_onset_eV": null, "reflectance_percent": {"450 nm": 63, "550 nm": 66, "633 nm": 67, "650 nm": 67}, "permittivity_at_633_nm": {"ε1": -11, "ε2": 30}, "interband_ε2": {"0.5 eV": 140, "0.75 eV": 85, "1 eV": 53, "1.25 eV": 45, "1.5 eV": 39, "2 eV": 30, "3 eV": 19, "5 eV": 7.8}, "plasmonic_quality_−ε1/ε2_at_633_nm": 0.35, "colour_CIELAB": {"L*": 85, "a*": 0, "b*": 2, "C*": 2}, "sunlight_absorbed_by_an_opaque_piece_percent": 31, "daylight_through_a_10_nm_film_percent": 15, "width_of_hyperbolic_range_eV": 0.0, "absorption_of_a_small_sphere_in_water_um2_per_um3": {"400 to 700 nm": 11, "700 to 1350 nm": 3.2}, "mean_interband_ε2_from_800_to_2500_nm": 66}, "ground_state": {"method": "r²SCAN", "program": "dft", "energy_above_hull_meV_per_atom": 7, "magnetic_order": "none"}, "notes_on_the_results": {"notes": ["The free electrons' plasma energy is 4.57 eV (5.4 along b, 4.8 nearly perpendicular to the ab plane and 3.4 at 4° from a). The plasmon is given for light polarised in the direction in which the crystal conducts best. With the transitions between bands, the lowest plasmon lies at 12.88 eV, where that polarisation's ε₁ rises through zero and ε₂, with the free electrons' part, is 0.66.", "For light polarised in the direction in which the crystal conducts best, the ε₂ of the transitions between bands is already over 1 at 0.3 eV, the lowest energy that is looked at, so no onset is given. A clear window, in which it stays under 1 just above the plasmon, is looked for only where the plasmon lies under 5 eV.", "At 633 nm, depending on the polarisation, the reflectance runs from 63 to 71%, a contrast of 8 points.", "The absorption of a small sphere of it in water has no strong, clear peak between 0.5 and 5 eV, but rises to 59 μm² per μm³ by 5 eV. The sphere's plasmon needs ε₁ near −3.5 and a small ε₂.", "The remaining notes are on the crystal's structure and ground state.", "Learned potentials relaxed some other structures of this formula and put them higher, and DFT didn't calculate them, so one may still be lower."]}, "run_times": {"this_property": ["r²SCAN single point with independent-particle optics (6 atoms, 450 k-points, 144 bands, k·p interpolation between the k-points): 4.4 min on 4 vCPUs (Intel Xeon)."]}}